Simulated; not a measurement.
{"formula": "ZnIn2Te4", "space_group": "I-4", "property": "barrier to an ion's migration", "of": {"ion": "Zn", "charge": 2, "mechanism": "vacancy", "path": "the easiest"}, "method": {"name": "HSE06 in a supercell, on paths from nudged elastic bands in the learned potential PET-MAD", "program": "The DFT code, with UPET 0.3.1 and ASE 3.30 for the paths", "known_error": "In our tests on 21 barriers of charged defects in insulators, nearly all of them vacancies, HSE06 missed the measured one by 0.16 eV on average and was too low in 17, where r²SCAN missed by 0.13 eV."}, "notes": ["The barrier is the least energy, above the lowest form of one isolated vacancy, at which the hops that were found join into an endless path. The energy to make the vacancy, its binding to other defects, and zero-point motion are left out.", "The potential's own figures and the size corrections come from structures that the learned potential PET-MAD relaxed and DFT didn't. The potential was trained on r²SCAN, and has no notion of charge.", "Each energy has its own size correction, for the strain between the defect and its periodic copies, which the potential finds in a cell of 280 atoms. By a sum over point charges, the charge's interaction with its copies makes the barrier too high by about 1.8 eV divided by the static permittivity, which wasn't calculated.", "HSE06 samples the supercell's whole zone with one special k-point.", "The search follows a limited number of forms and hops, and can miss a lower path.", "Fixed settings of the search for hops, unless a run says otherwise: BFGS relaxes the defect's forms to 0.015 eV/Å or for 150 steps, whichever comes first. Each hop is first relaxed halfway along, in up to 5 of the roomiest ways past the atoms in between. Only hops that may bear on a barrier, and a few more, get a band, by one of those ways. Another way gets one only if its middle lies below that band's top, so a lower way can be missed. A band starts with 5 to 9 images between its ends, and has springs of 1 eV/Å² and the improved tangent. FIRE moves it to 0.3 eV/Å or for 25 steps, and then, with its top image climbing and looser limits for the others, to 0.04 eV/Å or for 80 steps. A band that passes a resting place is split there. A top image that hasn't settled is then moved on its own, by BFGS. A hop is given up if its ends relax to other places, if over 0.12 eV/Å is left on its top image, or if an atom jumps over 2.2 Å between images. In a larger cell BFGS relaxes each form and saddle to 0.01 eV/Å or for 110 steps, with a saddle kept from moving along its unstable mode, or along its band if none is found. It counts as lost there if its fastest atom's distance to one of its 4 nearest neighbours changes by over 0.3 Å. Any band still running 120 minutes into the search is stopped, and so is any relaxation at 180 minutes.", "Fixed settings of the denser bands in PET-MAD: up to 12 hops that still have no saddle, and may decide the easiest path or the barrier that was asked for, get such bands from two starts, and keep the lower. Those have 7 to 35 images between their ends, whatever number the run has set, and springs of 5 eV/Å². FIRE moves them whole for up to 250 steps, and only then do their top images climb, by BFGS. They are given up 220 minutes into the search, and in this potential the search's other two limits on time are 180 minutes longer than usual.", "Fixed settings of DFT's correction of a hop: it takes up to 10 quasi-Newton steps, which start from the potential's force constants and move no atom over 0.2 Å. They end once the next is predicted to change the energy by under 0.02 eV, or 0.06 after the last that is allowed, and that change is added. A saddle whose first forces reach 0.15 eV/Å (rms) is also tested by a step off it, if any step is left. HSE06 takes its own such steps after the semilocal functional's, from that one's geometry and force constants wherever it has settled the cell.", "The values leave out spin–orbit coupling.", "The remaining notes are on the crystal's structure and ground state.", "The gap in r²SCAN+rVV10 is typically 20 to 30% too narrow, by our tests.", "With spin–orbit coupling a gap in r²SCAN+rVV10 is usually too narrow, so it needn't be nearer the real one than the gap without."], "caution": "Some of these results are doubtful; see the notes after them.", "structure": {"cell": {"a": 6.157, "c": 12.335}, "sites": [["Zn", "2a", 0, 0, 0], ["In", "2b", 0, 0, 0.5], ["In", "2c", 0, 0.5, 0.25], ["Te", "8g", 0.2134, 0.2648, 0.8676]], "relaxed_in": "r²SCAN+rVV10", "starting_structure": "a calculated one from the Materials Project"}, "values": {"barrier_eV": 1.31, "path_crosses_the_crystal": "in the ab plane", "hops_calculated_in_DFT": [{"between": "two Zn sites", "length_Å": 6.16, "direction": "along a", "saddle_above_the_lowest_form_eV": 1.31}], "neighbours_of_the_moving_ion": {"at_the_limiting_saddle": "3 Te at 2.54 to 2.86 Å and 3 In at 3.26 to 3.68 Å", "nearest_other_atom_there": "Te at 3.55 Å", "nearest_Te_there_had_they_not_moved": "2.16 to 3.56 Å", "nearest_Te_when_it_is_on_its_lattice_site": "4 at 2.66 Å"}, "size_correction_in_the_barrier_eV": -0.1, "by_the_learned_potential_alone": {"barrier_eV": 1.37, "energies_along_the_limiting_hop_without_size_correction_eV": [0.0, 0.23, 1.02, 1.45, 1.39, 1.37, 1.37, 1.47, 1.0, 0.19, 0.0], "limiting_hop_bows_by_Å": 0.4}}, "ground_state": {"method": "r²SCAN+rVV10", "program": "dft", "energy_above_hull_meV_per_atom": 0, "magnetic_order": "none"}, "notes_on_the_results": {"notes": ["The supercell has 56 atoms and repeats every 12.3 Å, with the crystal's lattice held. The vacancy is made by removing Zn²⁺, against a uniform background charge, so no polaron goes with it. The lattice is r²SCAN+rVV10's, and HSE06's own could give another barrier. Nothing is added to HSE06 for the dispersion forces that the ground state's method has. The potential has no notion of charge, so its own energies may be those of another charge.", "In the potential, and before any correction for the cell's size, the limiting hop has a resting place on the way, 0.10 eV below the saddle.", "For comparison, r²SCAN+rVV10 by the DFT code puts the limiting saddle 1.31 eV above the same form of the vacancy, with the same correction for the cell's size, where HSE06 has 1.31.", "On the vacancy as r²SCAN+rVV10 had relaxed it, HSE06 found forces of 0.08 eV/Å (rms), and took 1 step, which moved atoms by up to 0.02 Å. On the saddle as r²SCAN+rVV10 had relaxed it, HSE06 found forces of 0.08 eV/Å (rms), and took 1 step, which moved atoms by up to 0.12 Å.", "Of 3 candidate hops, the potential has a finished band for each. With no correction for the cell's size, it has the limiting hop's top at 1.47 eV. The lowest hops that this calculation left to the potential are one of 7.55 Å along ⟨111⟩, with its top at 1.62 eV by a path that bows 2.1 Å; one of 8.71 Å along ⟨110⟩, at 1.79 eV by a path that bows 3.6 Å.", "HSE06's barrier was sought only for the easiest path. In the semilocal functional, the easiest path takes 1.31 eV, and joining hops into one network in all three directions takes 1.62 eV, by a calculation that rests partly on structures which only the potential relaxed. As the potential relaxes it, the path of the 1.62 eV hop bows 2.1 Å, so there may be other ways between its ends, which weren't followed.", "To the potential this lattice is squeezed, with a mean pressure of 0.6 GPa, which can shift its own values.", "In the supercell the potential has 1.47 eV for the saddle that limits its own easiest path, and on the same structures, with no atom moved, a second potential, PET-OMat, has 1.25 eV."]}, "run_times": {"this_property": ["HSE06 single point, 5 runs: from 12 s (7 atoms, 3×3×3 k-mesh) to 97 s (55 atoms, 1 k-point, charged cell) on 16 vCPUs (AMD EPYC), summing to 6.1 min.", "r²SCAN+rVV10 single point (7 atoms, 3×3×3 k-mesh): 7 s on 4 vCPUs (Intel Xeon Platinum 8488C).", "The learned potential PET-MAD, relaxations and nudged elastic bands for a vacancy's hops, then single points of the smaller cell in PET-OMat (55 atoms, at least 3 paths, minima and saddles relaxed again with 279 atoms): 13 min on 16 vCPUs (AMD EPYC).", "The learned potential PET-MAD, finite-difference Hessian to precondition DFT's steps, 2 runs (55 atoms): 48 to 51 s each on 4 vCPUs (AMD EPYC).", "r²SCAN+rVV10 single point, 4 runs (55 atoms, 1 k-point, charged cell): 38 to 45 s each on 4 vCPUs (AMD EPYC), summing to 2.8 min.", "Together these used 5.5 vCPU-hours."]}}